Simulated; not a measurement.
{"formula": "Sr6CaHf(BO3)6", "space_group": "R-3", "property": "point defect", "of": {"defect": "N on O's site", "site": ["O", "18f", 0.0437, 0.1587, 0.3825]}, "method": {"name": "HSE06 supercell at one k-point, with the atoms held where r²SCAN left them after a search in PBEsol, and corrected for its size", "program": "VASP 6.6.1, with our DFT code for the band gap and the permittivities, and pydefect 0.10.1 for the correction"}, "notes": ["Only the nearest neighbours are listed, so longer bonds may be left out.", "The remaining notes are on the crystal's structure and ground state.", "The gap in r²SCAN is typically 20 to 30% too narrow, by our tests."], "caution": "Some of these results are doubtful; see the notes after them.", "values": {"host_band_gap_eV": 6.46, "stable_charges": [1, 0, -1], "transition_levels": [{"charges": "+1/0", "above_valence_band_eV": 0.77, "below_conduction_band_eV": 5.69}, {"charges": "0/-1", "above_valence_band_eV": 2.28, "below_conduction_band_eV": 4.19}]}, "structure": {"cell": {"a": 12.291, "c": 9.325}, "sites": [["Sr", "18f", 0.0362, 0.4666, 0.3128], ["Ca", "3a", 0, 0, 0], ["Hf", "3b", 0, 0, 0.5], ["B", "18f", 0.0597, 0.1961, 0.2376], ["O", "18f", 0.0068, 0.2641, 0.1906], ["O", "18f", 0.0345, 0.8669, 0.1538], ["O", "18f", 0.0437, 0.1587, 0.3825]], "relaxed_in": "r²SCAN", "starting_structure": "a calculated one from the Materials Cloud three-dimensional crystals database, as copied in the data set Massive Atomic Diversity"}, "ground_state": {"method": "r²SCAN", "program": "our DFT code", "energy_above_hull_meV_per_atom": 0, "magnetic_order": "none"}, "notes_on_the_results": {"notes": ["Charges from +3 to −1 were calculated, in a supercell of 128 atoms whose images lie 12.3 Å apart. There, at one mean-value k-point, away from Γ, VASP relaxed 16 defect structures with PBEsol, and then, with r²SCAN, the best at each charge that the defect held. A relaxation stops, often at its first step in the second functional, once it is predicted to gain under 4 meV more in the first or 8 meV in the second, and that gain is counted. One that runs out of steps may have up to 50 meV left. The size correction (after Kumagai and Oba) uses a static permittivity of 11.5 to 11.7 by axis. Of three sites it is on the one that is lowest at a charge of −1, by 0.73 and 0.83 eV in PBEsol. Its other charges were started only there, and on another site its levels may differ.", "VASP then ran HSE06 on three of the defect's structures and on the perfect cell, with the atoms held. Those are the states that were stable in r²SCAN or might become so, and the hybrid hasn't tested any other charge. The valence-band top is the perfect cell's highest level, moved by r²SCAN's step from its k-point to the true top, and the gap of 6.5 eV is HSE06's by our DFT code. These values leave out spin–orbit coupling, which narrows the ground state's gap by 0.03 eV.", "As the Fermi level rises through the gap, the defect's charge goes from +1 to 0, then −1. (+1/0) lies 0.77 eV above the valence-band top and 5.69 eV below the conduction-band bottom. (0/−1) lies 2.28 eV above the valence-band top and 4.19 eV below the conduction-band bottom.", "Counting from the valence-band top, the study from r²SCAN's energies, in the same gap, has (+1/0) at 0.63 eV; (0/−1) at 2.35 eV.", "At a charge of −1, it has 1 B at 1.43 Å and 1 Hf at 1.98 Å, where O had 1 B at 1.41 Å and 1 Hf at 2.06 Å. At a charge of 0, with one unpaired electron and 73% of the atoms' spin on one N, it has 1 B at 1.43 Å and 1 Hf at 2.14 Å, where O had 1 B at 1.41 Å and 1 Hf at 2.06 Å. At a charge of +1, it has 1 B at 1.40 Å and 1 O at 1.70 Å, where O had 1 B at 1.41 Å and 1 Hf at 2.06 Å (of which 1 Hf is now 2.32 Å away), and lies 0.3 Å off the site.", "In the study in r²SCAN, the last hole at a charge of +1 is bound hardly more deeply, if at all, than one that traps itself in the perfect crystal, which gains 1.06 eV with its self-interaction avoided. So it may belong or pass to the host, and that charge may not be stable. HSE06 often makes so wide a gap too narrow, by a few tenths of an eV or, in the widest, by over 2 eV, so levels may lie further from one edge or both than is given, and one just inside the true gap may be missed."], "on_the_method": {"known_error": "Only two deep acceptors' levels were checked, which were 0.06 and 0.13 eV deeper than measured."}}, "run_times": {"this_property": ["Our DFT code, HSE06 single point with band energies (32 atoms, 3×3×3 k-mesh, bands at 1 k-point): 1.8 min on 16 vCPUs (AMD EPYC).", "Our DFT code, r²SCAN single point with band energies (32 atoms, 54 k-points, bands at 4 k-points): 8 s on 16 vCPUs (AMD EPYC).", "Our DFT code, r²SCAN DFPT Γ-point phonons, permittivity and Born charges with their ground state (32 atoms, 3×3×3 k-mesh, further k-points of its own for the field's response): 65 s on 16 vCPUs (AMD EPYC).", "pydefect, finite-size charge corrections, 17 runs: 2 to 3 s each on 4 vCPUs, summing to 40 s.", "Its runs, timed or not, include those on the perfect crystal, and the semilocal search for the defect's structures."]}}